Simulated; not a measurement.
{"formula": "Cs2AuBr4", "space_group": "P4/mmm", "property": "magnetic ground state among collinear orders", "method": {"name": "r²SCAN+rVV10", "program": "dft", "known_error": "On insulators without a U in our tests, it told rightly whether a magnet has a net moment or is an antiferromagnet in 124 of 135, missed measured ordered moments by 0.4 μB on average, and gave an order to 9 of 22 that really have none. Its competing phases and elements may have used any of our builds. Put on one zero, their energies agreed within 0.13 meV per atom in nine of ten, but about one magnetic run in fifty ended in another state."}, "notes": ["The moments are spins alone, and a site's is that within a sphere whose radius is about 0.4 of its atom's shortest bond.", "The values with spin–orbit coupling rest on a further run, with no atom moved and the spins started along c. All the others leave it out.", "Without a U, the gap in r²SCAN+rVV10 of a compound with moments on an open d shell can be several times too narrow."], "caution": "Some of these results are doubtful; see the notes after them.", "structure": {"cell": {"a": 7.795, "c": 4.754}, "sites": [["Cs", "2e", 0, 0.5, 0.5], ["Au", "1a", 0, 0, 0], ["Br", "4j", 0.234, 0.234, 0]], "relaxed_in": "r²SCAN+rVV10", "starting_structure": "a calculated one from the Alexandria database"}, "values": {"magnetic_order": "antiferromagnetic", "kind_of_order_is_decided_in_this_method": true, "net_moment_μB_per_formula_unit": 0.0, "site_moments_μB": {"Au": [0.35, -0.35], "Br": [0.1, -0.1]}, "with_spin_orbit": {"sizes_of_spin_moments_μB": {"Au": 0.35}}, "without_it_on_the_same_k_points": {"sizes_of_spin_moments_μB": {"Au": 0.35}}, "list_of_orders": [{"order": "the ground state's order (spins opposed in all of the Au–Au pairs at 4.70 Å and all at 7.88 Å)", "energy_meV_per_magnetic_atom": -32}, {"order": "spins opposed in none of the Au–Au pairs at 4.70 Å and all at 7.88 Å", "energy_meV_per_magnetic_atom": -31}, {"order": "spins opposed in all of the Au–Au pairs at 4.70 Å and half at 7.88 Å", "energy_meV_per_magnetic_atom": -16.9}, {"order": "spins opposed in none of the Au–Au pairs at 4.70 Å and half at 7.88 Å", "energy_meV_per_magnetic_atom": -16.6}, {"order": "parallel spins", "energy_meV_per_magnetic_atom": 0}]}, "ground_state": {"method": "r²SCAN+rVV10", "program": "dft", "energy_above_hull_meV_per_atom": 76}, "notes_on_the_results": {"notes": ["By their coarse meshes of k-points, the list's energies can be several meV off.", "Learned potentials relaxed some other structures of this formula and put them higher, and DFT didn't calculate them, so one may still be lower.", "Spins are opposed in all of the Au–Au pairs at 4.75 Å. The spins form alternating (111) layers, 3.6 Å apart.", "This is the lowest state found from seven collinear starts. The list's distances and energies, per Au, are from rougher runs with fewer k-points, on the structure relaxed from parallel spins. With the two compared states relaxed and with the full k-points, this state lies 34 meV per Au below parallel spins. The list leaves out further states, from −0.3 up. In the list, the state at 0 is a metal."]}}